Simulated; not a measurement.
{"formula": "LiCaGaN2", "space_group": "P2_1/c", "property": "refractive index and optical absorption", "method": {"name": "r²SCAN by independent particles, moved to HSE06's gap, without excitons, local fields, phonons or spin–orbit coupling", "program": "dft", "known_error": "In our tests on 54 crystals with direct gaps over 1.2 eV, it missed the refractive index measured below the gap by 3% on average, while Abbe numbers were about a quarter too high, and absorption near the edge was often only half the measured."}, "notes": ["The onsets share the error of HSE06's gap. In our tests on 150 semiconductors to which it gave 1 to 4 eV, HSE06 missed the measured gap by 0.3 eV on average, and was up to about 1 eV too narrow in ionic ones.", "The remaining notes are on the crystal's structure and ground state.", "The gap in r²SCAN is typically 20 to 30% too narrow, by our tests."], "structure": {"cell": {"a": 5.77, "b": 6.909, "c": 5.876, "beta": 90.04}, "sites": [["Li", "4e", 0.1317, 0.105, 0.0895], ["Ca", "4e", 0.4778, 0.1269, 0.7573], ["Ga", "4e", 0.1237, 0.6402, 0.0786], ["N", "4e", 0.2209, 0.1111, 0.4299], ["N", "4e", 0.2392, 0.638, 0.402]], "relaxed_in": "r²SCAN", "starting_structure": "a calculated one from the Materials Project"}, "values": {"refractive_index_at_long_wavelengths": 2.25, "electronic_permittivity": 5.08, "refractive_index_at_589_nm": 2.34, "refractive_index_at_589_nm_by_polarisation": {"along b": 2.32, "at 15° from c": 2.33, "at 15° from a": 2.38}, "birefringence_at_long_wavelengths": 0.054, "birefringence_at_589_nm": 0.064, "abbe_number": 19, "onset_of_direct_absorption_at_1_per_μm_eV": 3.53, "onset_above_band_gap_eV": 0.04, "onset_of_direct_absorption_at_10_per_μm_eV": 4.25, "direct_absorption_at_589_nm_per_μm": 0, "efficiency_of_an_ideal_solar_cell_0.5_μm_thick_by_direct_absorption_percent": 1.1}, "ground_state": {"method": "r²SCAN", "program": "dft", "energy_above_hull_meV_per_atom": 0, "magnetic_order": "none"}, "notes_on_the_results": {"notes": ["Every transition is moved up by 0.70 eV, which makes the least direct gap 3.50 eV, as in HSE06. That is also its band gap.", "The transition across r²SCAN's least direct gap, at Γ, is allowed: its Kane energy 2|p|²/m is 2.70 eV, as a mean over polarisations. Another strong transition lies only 0.04 eV higher, and isn't counted.", "The polarisations' onsets lie close together: their spread, from where one reaches 1 per μm to where all do, is 0.04 eV.", "Up to 10 eV, the mean ε₂, smoothed, has a peak of 7.4 at 6.1 eV."]}, "run_times": {"this_property": ["HSE06 single point with band energies (20 atoms, 48 k-points, bands at 1 k-point): 29 s on 16 vCPUs (Intel Xeon).", "r²SCAN single point with independent-particle optics, 2 runs (20 atoms, 72 k-points): 18 s (1 k-point for the optics, 50 empty bands) and 5.3 min (74 empty bands) on 4 vCPUs (AMD EPYC).", "Together these used 30 vCPU-minutes."]}}